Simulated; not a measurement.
{"formula": "YbPd", "space_group": "Pm-3m", "property": "surface energy and work function", "of": {"face": "(1 1 1)", "termination": "half a plane of Yb, with Pd at 1.00 Å beneath it as cut"}, "method": {"name": "r²SCAN on a slab", "program": "dft"}, "notes": ["The cut leaves half of one plane on each side, and a face that ends in a whole plane can have very different values.", "The slab is bare and stoichiometric. A learned potential (PET-OMat) chose its cut and starting positions, from which r²SCAN relaxed it.", "The values leave out spin–orbit coupling.", "The remaining notes are on the crystal's structure and ground state.", "A real form can lie above another if it is made at high pressure or temperature. DFT can also misrank two forms, as r²SCAN puts rutile above anatase, and hcp Co above bcc.", "r²SCAN binds trivalent Yb too weakly, by about 0.6 eV for each Yb atom beyond its usual error, and divalent YbCl₂ by 0.4, in our tests against measurement. It also puts Yb's filled 4f levels too high, which narrows the gap of a compound of divalent Yb or closes it."], "caution": "Some of these results are doubtful; see the notes after them.", "structure": {"cell": {"a": 3.466}, "sites": [["Yb", "1a", 0, 0, 0], ["Pd", "1b", 0.5, 0.5, 0.5]], "relaxed_in": "r²SCAN", "starting_structure": "a measured one from the Crystallography Open Database", "slab": {"atoms": 24, "thickness_A": 12.0, "surface_cell": {"a": 4.9, "b": 8.49, "gamma": 90.0}}}, "values": {"surface_energy_J_per_m2": null, "work_function_eV": null}, "ground_state": {"method": "r²SCAN", "program": "dft", "energy_above_hull_meV_per_atom": 16, "magnetic_order": "antiferromagnetic", "kind_of_order_is_decided_in_this_method": false}, "notes_on_the_results": {"notes": ["Those differ slightly, which adds to the error of any difference between the runs, and can by itself fail a check.", "The slab, or the cell that it's set against, may not have kept the crystal's state of spins and orbitals. So its figures are unreliable, and none is given as a value.", "The cut breaks 28.8 Yb–Pd (3.00 Å), 14.4 Pd–Pd (3.46 to 3.47 Å) and 14.4 Yb–Yb (3.46 to 3.47 Å) bonds per nm², for the two new faces together.", "The remaining notes are on the crystal's structure and ground state.", "The crystal lies 16 meV per atom above another structure of this formula, one built by analogy with a form of YPd, in space group Cmcm.", "The magnetic order is undecided, since the lowest states are too close to rank with confidence. DFT often gives a metal weak moments that the real one lacks, so this one's may not be real.", "Spin–orbit coupling takes the ground state's density of states at the Fermi level from 2.22 to 4.00 per eV per atom. So large a change may come from a sharp peak, and is then unreliable.", "Spin–orbit coupling takes the ground state's largest spin moment from 0.32 to 0.21 μB."], "on_the_method": {"known_error": "None applies, since it gives no value."}}, "run_times": {"this_property": ["The learned potential PET-OMat, first guess at the structure, which DFT may not use (4 atoms): 11 s on 4 vCPUs (AMD EPYC).", "The learned potential PET-OMat, screening and relaxations of candidate slabs, 3 runs (at most 96 atoms): from 21 s (1 face) to 58 s (7 faces) on 16 vCPUs (AMD EPYC), summing to 2.0 min.", "r²SCAN relaxation in a fixed cell, with its SCF unconverged, 3 runs (spin-polarised, cell with vacuum): from 6.6 min (12 atoms, 88 k-points) to 35 min (24 atoms, 40 k-points) on 16 vCPUs (AMD EPYC), summing to 63 min.", "r²SCAN relaxation in a fixed cell, 2 runs (12 atoms, spin-polarised, cell with vacuum, 4 steps): 4.6 min (64 k-points) and 24 min (88 k-points) on 16 vCPUs (AMD EPYC).", "r²SCAN relaxation in a fixed cell, 2 runs (24 atoms, 40 k-points, spin-polarised, cell with vacuum): 88 min (4 steps) and 99 min (5 steps) on 32 vCPUs (AMD EPYC).", "r²SCAN single point, with its SCF unconverged, 4 runs (spin-polarised, cell with vacuum): from 9.5 min (12 atoms, 192 k-points) to 59 min (24 atoms, 84 k-points) on 16 vCPUs (AMD EPYC), summing to 2.6 h.", "r²SCAN single point, 4 runs (spin-polarised, cell with vacuum): from 12 min (12 atoms, 192 k-points) to 2.2 h (24 atoms, 84 k-points) on 32 vCPUs, summing to 6.2 h.", "r²SCAN single point (12 atoms, 144 k-points, spin-polarised, cell with vacuum): 12 min on 16 vCPUs (AMD EPYC).", "r²SCAN single point, 3 runs (4 atoms, spin-polarised): from 31 s (2,736 k-points) to 93 s (2,772 k-points) on 4 vCPUs (AMD EPYC), summing to 3.3 min.", "r²SCAN single point (12 atoms, 144 k-points, spin-polarised, cell with vacuum): 36 s on 16 vCPUs (AMD EPYC).", "r²SCAN relaxation in a fixed cell, 2 runs (spin-polarised, cell with vacuum, 4 steps): 1.8 min (12 atoms, 64 k-points) and 3.6 min (24 atoms, 40 k-points) on 16 vCPUs (AMD EPYC).", "Together these used 370 vCPU-hours.", "These runs were for 6 cuts of its faces together."]}}